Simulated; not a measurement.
{"step": "MoF5* → MoF4* + F*", "covered_by": "H*, 9 in the cell, or 7.3 a nm²", "face": "tetragonal MoSi₂(112)", "about": "Part of a network of reactions for the thermal atomic layer deposition of MoSi2 on itself. The slab was cut from the crystal at rev-vdW-DF2's lattice (a = 3.215, c = 7.867 Å), and is 8.3 Å thick, with its lowest 57% of atoms held and Si outermost. In rev-vdW-DF2 it had the lowest surface energy of 19 endings of 9 low-index faces that aren't polar, each in its smallest cell, at chemical potentials midway between those of the film's equilibria with its two neighbouring solids. In rev-vdW-DF2's tests of this slab with Cl, CO and an adatom, a finer k-mesh than the energies' moved an energy of adsorption by up to 0.02 eV (1.8%), a wider cell (where the site was the same) by 0.03 eV (2.3%), and more held layers by 0.09 eV (7.4%), where the percentages are of those energies' mean size. Its outer atoms shift off their symmetric places, in patterns that lie within 0.02 eV a cell of one another. The film is taken to be this form of the crystal, though it may grow in another, or be amorphous.", "method": "Plane-wave PAW DFT in our DFT code. rev-vdW-DF2 made the structures and vibrations, from starts that learned potentials proposed, and r²SCAN+rVV10, optB88-vdW and RPBE are single points on those structures. optB88-vdW is close kin to rev-vdW-DF2, so their agreement shows little. RPBE has no dispersion, so it binds large fragments too weakly, to the slab and to each other. A star marks what is adsorbed. Energies are electronic, with no zero-point energy unless they say so. PET-MAD ran with D3 dispersion. The slab is Mo24Si60, with its lowest 48 atoms held, in a cell of 1.24 nm² by 25 Å, with a dipole correction. Its k-mesh is 2×2 shifted for structures and 3×3 for energies, which are extrapolated from a Gaussian smearing of 0.2 eV. Each energy had a search for lower electronic states. rev-vdW-DF2's also tested for a magnet, and the other methods have spin only where it found one. In a bond or a structure the slab's atoms are marked (s) and the layer's (l), and z is from the slab's highest atom under the layer alone. Atoms count as bonded within 1.22 times the sum of their covalent radii plus 0.1 Å, and hollows of different stacking aren't told apart. Wavenumbers are with the slab held still, so by the reduced mass the stretch of a bond to one of its atoms is too low, by up to about half where that atom is much the lighter. The layer is held still too, so the stretch of a heavy atom's bond to one of its light atoms can be several times too low. The layer's copies are spectators, and whatever the equation names is added to them. Every structure has that same count, which stay whole on the slab but are arranged anew, and its energy is taken against the layer alone, as its own search arranged it, which needn't be the lowest way. What is added can squeeze the spectators into the rest of a small cell, which can cost more than on a wide face at this coverage. Only a metal atom that is added, bare or in a complex, may bond to spectators, and not if one of its ligands is their like. Any other bond to one counts as another species, and so as another step. Whether such a layer would form, or last at a process's temperature, isn't tested here. Each reactant and product is at its lowest found, in a cell of its own with the whole layer. But MoF5* was sought by landing the free molecule, so a lower form may lie behind a barrier. A path may pass through such a form, and the values still count from the given one.", "the_layer_alone_in_rev-vdW-DF2": {"copies_by_their_bonds": {"H to 1 Si": 6, "H to 1 Mo and 1 Si": 3}}, "search": "The learned potential PET-MAD began 18 scans and 40 guesses with the bonds half made, tried tops in 64 further arrangements of the spectators, and refined the lowest. DFT tried 3 of its lowest paths, and a lower one may exist. Moves between sites, of the spectators too, are taken to be faster than the step.", "known_errors": ["Against 15 barriers of small molecules on Ru, Rh, Ir and NiAl, derived from measurements (three are those of functionals that match molecular beams, one of them RPBE), the mean absolute error was 0.41 eV (46% of the mean size) in rev-vdW-DF2, 0.50 (55%) in r²SCAN+rVV10, 0.35 (39%) in optB88-vdW and 0.16 (18%) in RPBE. On average rev-vdW-DF2 put the 7 from the gas 0.56 eV (77%) too low, the 5 splittings on the surface 0.29 eV (31%) too low and the 3 recombinations 0.28 eV (22%) too high. In rev-vdW-DF2, 29 differences between them of over 0.2 eV (0.87 on average) were 58% off, and 86% had the right sign. So rev-vdW-DF2 missed our pass mark (0.2 eV and 25%, with differences under 50% off and 85% right in sign). RPBE met it. Trends between faces are barely tested. No measured case had a halogen, a precursor or a large ligand, or was on Mo or a silicide.", "In all 26 whole reactions that were checked against tabulated enthalpies (of metal halides, carbonyls and RuO₄), all four methods put the way from the gaseous precursor to the film too far uphill, by a mean 1.6 to 1.9 eV a molecule (47% to 57% of the mean size). Their spread doesn't show this error, and how it's shared among the steps is unknown.", "That check is of clean faces. Among spectators only two values were checked, water's binding among O on Ru and CO's barrier to burning among O on Rh (with 0.44 of a layer, against the measured 0.5), and the mean absolute error was 0.18 eV (20% of the mean size) in rev-vdW-DF2, 0.33 (37%) in r²SCAN+rVV10, 0.18 (21%) in optB88-vdW and 0.27 (30%) in RPBE. These are too few for a pass.", "A lower arrangement may exist. A fragment that is no step's reactant has seldom had such a start.", "Of 161 random states and tops on covered faces, a search twice as long from another seed found one lower by over 0.1 eV for 29 (18%), by 1.12 eV at most, and only a higher one for 25. It found one for 1 of the 2 that had none.", "In 14 random cases with no spin in the narrower cells, VASP's r²SCAN+rVV10 gave the saddles' heights over their two ends within 0.008 eV of this program's on average (1.0% of their mean size), and 0.04 eV at worst."], "outcome": "On the lowest proposed path DFT found no saddle, and its start relaxed straight to the products. The top is no stationary point: DFT relaxed it with its reacting coordinates held where PET-MAD's path was highest, and with springs on any other bond within the adsorbate that was about to part.", "top_above_the_reactants_eV": {"covered": {"rev-vdW-DF2": 0.06, "r²SCAN+rVV10": 0.42, "optB88-vdW": 0.11, "RPBE": 0.25, "range": "0.36 eV, 171% of their mean size (0.36 eV without RPBE)"}, "clean": {"rev-vdW-DF2": 0.16, "r²SCAN+rVV10": 0.27, "optB88-vdW": 0.16, "RPBE": 0.19}}, "top_above_the_free_molecule_eV": {"covered": {"rev-vdW-DF2": -2.25, "r²SCAN+rVV10": -2.57, "optB88-vdW": -2.25, "RPBE": -0.82, "range": "1.75 eV, 89% of their mean size (0.32 eV without RPBE)", "signs": "agree"}, "clean": {"rev-vdW-DF2": -2.59, "r²SCAN+rVV10": -3.14, "optB88-vdW": -2.71, "RPBE": -1.54}}, "entrance": "PET-MAD pressed the molecule through the layer onto the slab and lifted it off in several ways, and DFT relaxed only the highest point of the lowest one or two, with the height of its centre held and springs that keep its bonds from stretching far, which can raise it. A point whose layer then moved by over 0.8 Å is passed over, so the easiest way in may be lower. It lay 3.7 Å from the slab, and at -0.32 eV against the free molecule in rev-vdW-DF2. So no clear barrier over the gas was seen, but the potential may hide one further in.", "rates": {"about": "By transition-state theory, at kT/h over the highest in free energy of the top and the two sides, with no tunnelling, diffusion or count of equivalent paths. Where two fragments meet, a constant is per site, and is to be multiplied by both coverages. The adsorbate's atoms vibrate harmonically on a rigid slab, with imaginary modes and those under 50 cm⁻¹ raised to that, which understates the entropy of what is loosely bound. They leave out the layer's own vibrations and the entropy of its arrangements. The products apart have no energy here, so no rise to them is counted.", "°C": [200, 300, 400], "forward": {"rev-vdW-DF2_zero_point_change_to_the_top_eV": 0.0, "rev-vdW-DF2_prefactor_over_the_top_at_300_°C_per_s": "1.4e+12", "log10_rate_constant_per_s": {"rev-vdW-DF2": [11.6, 11.7, 11.8], "r²SCAN+rVV10": [7.7, 8.5, 9.0], "optB88-vdW": [11.0, 11.2, 11.4], "RPBE": [9.5, 10.0, 10.3], "range": [3.9, 3.2, 2.8], "range_without_RPBE": [3.9, 3.2, 2.8]}}, "from_the_gas": {"about": "Of an ideal gas that is trapped at every collision, and then either leaves or takes this step, on 15 sites a nm². It assumes a free way to where the path begins, which may be a ready hole in the layer, so the real chance may be orders of magnitude lower.", "collisions_per_site_and_s_at_10_Pa": [5800.0, 5300.0, 4900.0], "log10_chance_per_collision_if_the_way_in_is_free": {"rev-vdW-DF2": [0.0, 0.0, 0.0], "r²SCAN+rVV10": [0.0, 0.0, 0.0], "optB88-vdW": [0.0, 0.0, 0.0], "RPBE": [0.0, -0.2, -0.7], "range": [0.0, 0.2, 0.7], "range_without_RPBE": [0.0, 0.0, 0.0]}}}, "in_rev-vdW-DF2": {"apart": {"MoF5*": "Mo to 1 Mo and 2 Si; F to 1 Si (×3)"}, "along_the_path": {"top": {"eV_against_the_top_on_the_structures_mesh": 0.0, "parting_Mo1–F4_Å": 2.49, "bonded": "Mo to 1 Mo and 3 Si; F to 1 Si (×3)"}, "after": {"eV_against_the_top_on_the_structures_mesh": -0.4, "parting_Mo1–F4_Å": 3.38, "bonded": "Mo to 1 Mo and 3 Si; F to 1 Si (×3)"}}, "at_the_top": {"bonds_to_the_slab_Å": {"Mo1–Mo(s)": [2.58], "Mo1–Si(s)": [2.78, 2.83, 2.94], "F2–Si(s)": [1.69], "F4–Si(s)": [1.71], "F6–Si(s)": [1.78]}, "own_bonds_Å": {"Mo1–F2": 2.29, "Mo1–F3": 1.89, "Mo1–F4": 2.49, "Mo1–F5": 1.9, "Mo1–F6": 2.13}, "bader_charge_e": -2.0, "bader_charges_e": {"Mo1": 1.68, "F2": -0.83, "F3": -0.57, "F4": -0.86, "F5": -0.61, "F6": -0.81}, "work_function_eV": {"the_layer_alone": 4.85, "with_it": 5.4}, "wavenumbers_cm-1": "11 99 101 125 130 153 156 178 210 219 236 249 343 421 509 527 581 610", "to_the_nearest_spectators_Å": ["F6–H(l) 2.31", "F5–H(l) 2.66", "F5–H(l) 2.81"], "structure_Å": "Mo1 0.00 0.00 1.28; F2 -1.29 -1.88 1.53; F3 0.46 -0.55 3.02; F4 1.97 -1.53 1.28; F5 -1.71 0.68 1.74; F6 1.75 1.20 1.47; Mo(s) 0.23 -0.36 -1.26; Si(s) -0.59 2.01 -0.54; Si(s) 2.35 0.98 -0.18; Si(s) -1.08 -2.22 -0.12; Si(s) 2.56 -1.39 -0.32; H(l) 3.41 2.42 0.42; H(l) -3.16 2.47 0.42; H(l) -4.48 1.05 1.51"}}, "notes": ["Past the top further bonds part, to give MoF3* + 2 F*, so the path doesn't end at the equation's products."], "doubts": ["Some of these results are doubtful; see the notes after them."], "notes_on_the_results": {"doubts": ["MoF5*, with the layer, moves an atom of the slab by about 0.81 Å, so it doesn't simply lie on the face as that was cut."]}, "run_times": ["a search for a fragment's layers with the learned potential PET-MAD (113 atoms): 2,880 s on 16 vCPUs (AMD EPYC).", "anneals by molecular dynamics, and relaxations with a learned potential, and not DFT (93 atoms): 134 s on one shared H100.", "relaxations with a learned potential, and not DFT (93 atoms): 2 s on one shared H100.", "rev-vdW-DF2 relaxation of a slab in our DFT code, 5 runs (93 atoms): 46 to 64 s each on 16 vCPUs (AMD EPYC).", "rev-vdW-DF2 single point on a slab in our DFT code, with a search for lower electronic states, 4 runs (93 to 99 atoms): 22 to 326 s each on 16 vCPUs (AMD EPYC).", "a search for a fragment's poses with the learned potential PET-MAD (90 atoms): 601 s on 16 vCPUs (AMD EPYC).", "a search for a step's saddles with the learned potential PET-MAD, 2 runs (90 to 99 atoms): 880 to 1,470 s each on 16 vCPUs (AMD EPYC).", "a search for a fragment's poses among spectators with the learned potential PET-MAD (99 atoms): 699 s on 16 vCPUs (AMD EPYC).", "rev-vdW-DF2 search for a saddle and its ends in our DFT code, with the learned potential PET-MAD choosing the steps (99 atoms): 1,615 s on 16 vCPUs (AMD EPYC).", "r²SCAN+rVV10 single point on a slab in our DFT code, with a search for lower electronic states, 2 runs (93 to 99 atoms): 148 to 157 s each on 16 vCPUs (AMD EPYC).", "optB88-vdW single point on a slab in our DFT code, with a search for lower electronic states, 2 runs (93 to 99 atoms): 42 to 45 s each on 16 vCPUs (AMD EPYC).", "RPBE single point on a slab in our DFT code, with a search for lower electronic states, 2 runs (93 to 99 atoms): 32 to 38 s each on 16 vCPUs (AMD EPYC).", "rev-vdW-DF2 force constants of an adsorbate by finite differences in our DFT code (99 atoms): 783 s on 16 vCPUs (AMD EPYC)."]}